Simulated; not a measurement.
{"series": "A free film of polar orthorhombic (Pca2₁) HfO2 with (001) faces, 6 layers of cations thick, at its crystal's own lattice", "what_changes": "what cancels the polarisation's bound charge", "about": "These values are gathered from the members' own records, and the series may have further members that aren't given here. A pair of members is compared in the methods that have both. The methods disagree on it if two put it in opposite orders, each by more than any stated margin, and it's otherwise too close to tell if one is within that margin. Signs are counted likewise. A percentage is null where the mean size is within the margin. Agreement between methods doesn't show that they're right.", "quantities": [{"quantity": "the film's energy over the compound's usual crystal, in meV per cation", "methods_and_checks": [{"for": ["nothing"], "about": "Single points, in VASP unless another code is named, on r²SCAN+rVV10 structures that the learned potential PET-MAD searched, at 0 K with static nuclei. One-shot HSE06 is HSE06's energy and levels on r²SCAN+rVV10's orbitals, without self-consistency. r²SCAN+rVV10's bare surface energies, as means over Wulff shapes, against 17 measured on oxides, nearly all by calorimetry on powders: 28% off on average (our mark is 25%), and 7 are too large in size; the changes between them are 79% off (mark 50%), and 37 of 49 go the right way. This missed our marks. The measurements disagree too: monoclinic ZrO2 has 3.45 J/m² by its heat of solution (Radha et al., 2009), and 1.93 by that of adsorbing water (Drazin and Castro, 2015). r²SCAN+rVV10's shifts of the outer atoms, against 18 from diffraction on TiO2, Al2O3, MgO and ZnO: 64% off on average (our mark is 40%), and 12 are too large in size; 16 of 18 have the right sign. This missed our marks. A search with twice the effort, from another seed, found a lower form, by over 0.02 J/m², in 0 of 40 bare films that keep their phase. The largest gain was 0.00 J/m², or 0% of their mean surface energy. The records give the forms so found, but a film with no such start may have missed as much."}, {"for": ["1 × (O²⁻ added on the polarisation's positive face and O²⁻ taken off on its negative one)"], "about": "Single points, in VASP unless another code is named, on r²SCAN+rVV10 structures that the learned potential PET-MAD searched, at 0 K with static nuclei. One-shot HSE06 is HSE06's energy and levels on r²SCAN+rVV10's orbitals, without self-consistency. It hasn't been checked against measurements. A search with twice the effort, from another seed, found a lower form, by over 0.02 J/m², in 3 of 34 films with an ending or moved ions that keep their phase. The largest gain was 0.09 J/m², or 8% of their mean surface energy. The records give the forms so found, but a film with no such start may have missed as much."}], "members": [{"member": "nothing", "note": "It has left its phase, as it was cut, and its middle fits the monoclinic (P2₁/c) crystal.", "r²SCAN+rVV10": 560.1, "r²SCAN": 489.5, "PBEsol": 468.2, "LDA": 542.2, "one-shot HSE06": 448.7, "HSE06": 447.5}, {"member": "1 × (O²⁻ added on the polarisation's positive face and O²⁻ taken off on its negative one)", "note": "It has left its phase, as it was cut, and its middle fits the monoclinic (P2₁/c) crystal.", "r²SCAN+rVV10": 560.1, "r²SCAN": 489.4, "PBEsol": 468.2, "LDA": 542.4, "one-shot HSE06": 448.7, "HSE06": 447.5}], "agreement": {"margin": 3.0, "all methods": {"on_each_member's_sign": {"agree": 2, "disagree": 0}, "on_each_pair's_order": {"agree": 0, "disagree": 0, "too_close_to_tell": 1}}, "r²SCAN against r²SCAN+rVV10": {"on_each_member's_sign": {"agree": 2, "disagree": 0}, "on_each_pair's_order": {"agree": 0, "disagree": 0, "too_close_to_tell": 1}, "mean_difference": -70.7, "mean_absolute_difference_as_percent_of_the_mean_size": 12.6, "mean_absolute_difference_in_changes_between_members_as_percent_of_their_mean_size": null}, "PBEsol against r²SCAN+rVV10": {"on_each_member's_sign": {"agree": 2, "disagree": 0}, "on_each_pair's_order": {"agree": 0, "disagree": 0, "too_close_to_tell": 1}, "mean_difference": -91.9, "mean_absolute_difference_as_percent_of_the_mean_size": 16.4, "mean_absolute_difference_in_changes_between_members_as_percent_of_their_mean_size": null}, "LDA against r²SCAN+rVV10": {"on_each_member's_sign": {"agree": 2, "disagree": 0}, "on_each_pair's_order": {"agree": 0, "disagree": 0, "too_close_to_tell": 1}, "mean_difference": -17.8, "mean_absolute_difference_as_percent_of_the_mean_size": 3.2, "mean_absolute_difference_in_changes_between_members_as_percent_of_their_mean_size": null}, "one-shot HSE06 against r²SCAN+rVV10": {"on_each_member's_sign": {"agree": 2, "disagree": 0}, "on_each_pair's_order": {"agree": 0, "disagree": 0, "too_close_to_tell": 1}, "mean_difference": -111.0, "mean_absolute_difference_as_percent_of_the_mean_size": 19.9, "mean_absolute_difference_in_changes_between_members_as_percent_of_their_mean_size": null}, "HSE06 against r²SCAN+rVV10": {"on_each_member's_sign": {"agree": 2, "disagree": 0}, "on_each_pair's_order": {"agree": 0, "disagree": 0, "too_close_to_tell": 1}, "mean_difference": -113.0, "mean_absolute_difference_as_percent_of_the_mean_size": 20.1, "mean_absolute_difference_in_changes_between_members_as_percent_of_their_mean_size": null}}}, {"quantity": "the film's gap, in eV", "methods_and_checks": [{"for": ["nothing"], "about": "Single points, in VASP unless another code is named, on r²SCAN+rVV10 structures that the learned potential PET-MAD searched, at 0 K with static nuclei. One-shot HSE06 is HSE06's energy and levels on r²SCAN+rVV10's orbitals, without self-consistency. The crystals' ionisation energies in HSE06, one-shot or self-consistent, against 9 from photoemission on oxides and GaN: 7% off on average (our mark is 10%), and 3 are too large in size; the changes between them are 71% off (mark 50%), and 24 of 27 go the right way. This missed our marks. A search with twice the effort, from another seed, found a lower form, by over 0.02 J/m², in 0 of 40 bare films that keep their phase. The largest gain was 0.00 J/m², or 0% of their mean surface energy. The records give the forms so found, but a film with no such start may have missed as much. One-shot gaps are wider than self-consistent ones by 10% in TiO2, 32% in CeO2, and within 5% of them in our other compounds that had both."}, {"for": ["1 × (Cl⁻ added on the polarisation's positive face and H⁺ added on its negative one)", "1 × (F⁻ added on the polarisation's positive face and H⁺ added on its negative one)", "1 × (NH2⁻ added on the polarisation's positive face and H⁺ added on its negative one)", "1 × (O replaced by N on the polarisation's positive face and H⁺ added on its negative one)", "1 × (OH⁻ added on the polarisation's positive face and H⁺ added on its negative one)", "2 × (OH⁻ added on the polarisation's positive face and H⁺ added on its negative one)"], "about": "Single points, in VASP unless another code is named, on r²SCAN+rVV10 structures that the learned potential PET-MAD searched, at 0 K with static nuclei. One-shot HSE06 is HSE06's energy and levels on r²SCAN+rVV10's orbitals, without self-consistency. The crystals' ionisation energies in HSE06, one-shot or self-consistent, against 9 from photoemission on oxides and GaN: 7% off on average (our mark is 10%), and 3 are too large in size; the changes between them are 71% off (mark 50%), and 24 of 27 go the right way. This missed our marks. A search with twice the effort, from another seed, found a lower form, by over 0.02 J/m², in 3 of 34 films with an ending or moved ions that keep their phase. The largest gain was 0.09 J/m², or 8% of their mean surface energy. The records give the forms so found, but a film with no such start may have missed as much. With hydrogen on the faces, the levels depend on which of several nearly tied arrangements is lowest. In 33 of our first 94 watered films with several forms, those within 0.1 eV of each other differed by over 0.5 eV in the vacuum's step, and by up to 1.9 eV, or 30% of an ionisation energy. One-shot gaps are wider than self-consistent ones by 10% in TiO2, 32% in CeO2, and within 5% of them in our other compounds that had both."}, {"for": ["1 × (F⁻ added on the polarisation's positive face and O replaced by F on its negative one)", "1 × (O replaced by N on the polarisation's positive face and O replaced by F on its negative one)", "1 × (O²⁻ added on the polarisation's positive face and O²⁻ taken off on its negative one)", "2 × (F⁻ added on the polarisation's positive face and O replaced by F on its negative one)"], "about": "Single points, in VASP unless another code is named, on r²SCAN+rVV10 structures that the learned potential PET-MAD searched, at 0 K with static nuclei. One-shot HSE06 is HSE06's energy and levels on r²SCAN+rVV10's orbitals, without self-consistency. The crystals' ionisation energies in HSE06, one-shot or self-consistent, against 9 from photoemission on oxides and GaN: 7% off on average (our mark is 10%), and 3 are too large in size; the changes between them are 71% off (mark 50%), and 24 of 27 go the right way. This missed our marks. A search with twice the effort, from another seed, found a lower form, by over 0.02 J/m², in 3 of 34 films with an ending or moved ions that keep their phase. The largest gain was 0.09 J/m², or 8% of their mean surface energy. The records give the forms so found, but a film with no such start may have missed as much. One-shot gaps are wider than self-consistent ones by 10% in TiO2, 32% in CeO2, and within 5% of them in our other compounds that had both."}], "members": [{"member": "nothing", "note": "It has left its phase, as it was cut, and its middle fits the monoclinic (P2₁/c) crystal.", "r²SCAN+rVV10": 4.22, "one-shot HSE06": 5.43, "HSE06": 5.3}, {"member": "1 × (Cl⁻ added on the polarisation's positive face and H⁺ added on its negative one)", "r²SCAN+rVV10": 3.72, "one-shot HSE06": 4.99, "HSE06": 4.95}, {"member": "1 × (F⁻ added on the polarisation's positive face and H⁺ added on its negative one)", "r²SCAN+rVV10": 3.9, "one-shot HSE06": 5.09, "HSE06": 5.02}, {"member": "1 × (F⁻ added on the polarisation's positive face and O replaced by F on its negative one)", "r²SCAN+rVV10": 4.0, "one-shot HSE06": 5.18, "HSE06": 5.14}, {"member": "1 × (NH2⁻ added on the polarisation's positive face and H⁺ added on its negative one)", "r²SCAN+rVV10": 3.65, "one-shot HSE06": 4.78, "HSE06": 4.7}, {"member": "1 × (O replaced by N on the polarisation's positive face and H⁺ added on its negative one)", "r²SCAN+rVV10": 3.72, "one-shot HSE06": 4.8, "HSE06": 4.74}, {"member": "1 × (O replaced by N on the polarisation's positive face and O replaced by F on its negative one)", "r²SCAN+rVV10": 3.79, "one-shot HSE06": 4.8, "HSE06": 4.74}, {"member": "1 × (OH⁻ added on the polarisation's positive face and H⁺ added on its negative one)", "r²SCAN+rVV10": 3.98, "one-shot HSE06": 5.14, "HSE06": 5.02}, {"member": "1 × (O²⁻ added on the polarisation's positive face and O²⁻ taken off on its negative one)", "note": "It has left its phase, as it was cut, and its middle fits the monoclinic (P2₁/c) crystal.", "r²SCAN+rVV10": 4.22, "one-shot HSE06": 5.43, "HSE06": 5.3}, {"member": "2 × (F⁻ added on the polarisation's positive face and O replaced by F on its negative one)", "note": "It has left its phase, as it was cut, and its middle fits the monoclinic (P2₁/c) crystal.", "r²SCAN+rVV10": 4.54, "one-shot HSE06": 5.77, "HSE06": 5.65}, {"member": "2 × (OH⁻ added on the polarisation's positive face and H⁺ added on its negative one)", "note": "It has left its phase, as it was cut, and its middle fits the monoclinic (P2₁/c) crystal.", "r²SCAN+rVV10": 4.54, "one-shot HSE06": 5.76, "HSE06": 5.64}], "agreement": {"margin": 0.05, "all methods": {"on_each_member's_sign": {"agree": 11, "disagree": 0}, "on_each_pair's_order": {"agree": 46, "disagree": 1, "too_close_to_tell": 8}}, "one-shot HSE06 against r²SCAN+rVV10": {"on_each_member's_sign": {"agree": 11, "disagree": 0}, "on_each_pair's_order": {"agree": 46, "disagree": 1, "too_close_to_tell": 8}, "mean_difference": 1.17, "mean_absolute_difference_as_percent_of_the_mean_size": 29.1, "mean_absolute_difference_in_changes_between_members_as_percent_of_their_mean_size": 22.6}, "HSE06 against r²SCAN+rVV10": {"on_each_member's_sign": {"agree": 11, "disagree": 0}, "on_each_pair's_order": {"agree": 46, "disagree": 1, "too_close_to_tell": 8}, "mean_difference": 1.08, "mean_absolute_difference_as_percent_of_the_mean_size": 26.9, "mean_absolute_difference_in_changes_between_members_as_percent_of_their_mean_size": 22.2}}}, {"quantity": "the crystal's ionisation energy through the film's faces, as their mean, in eV", "methods_and_checks": [{"for": ["nothing"], "about": "Single points, in VASP unless another code is named, on r²SCAN+rVV10 structures that the learned potential PET-MAD searched, at 0 K with static nuclei. One-shot HSE06 is HSE06's energy and levels on r²SCAN+rVV10's orbitals, without self-consistency. The crystals' ionisation energies in HSE06, one-shot or self-consistent, against 9 from photoemission on oxides and GaN: 7% off on average (our mark is 10%), and 3 are too large in size; the changes between them are 71% off (mark 50%), and 24 of 27 go the right way. This missed our marks. A search with twice the effort, from another seed, found a lower form, by over 0.02 J/m², in 0 of 40 bare films that keep their phase. The largest gain was 0.00 J/m², or 0% of their mean surface energy. The records give the forms so found, but a film with no such start may have missed as much. One-shot gaps are wider than self-consistent ones by 10% in TiO2, 32% in CeO2, and within 5% of them in our other compounds that had both."}, {"for": ["1 × (Cl⁻ added on the polarisation's positive face and H⁺ added on its negative one)", "1 × (F⁻ added on the polarisation's positive face and H⁺ added on its negative one)", "1 × (NH2⁻ added on the polarisation's positive face and H⁺ added on its negative one)", "1 × (O replaced by N on the polarisation's positive face and H⁺ added on its negative one)", "1 × (OH⁻ added on the polarisation's positive face and H⁺ added on its negative one)", "2 × (OH⁻ added on the polarisation's positive face and H⁺ added on its negative one)"], "about": "Single points, in VASP unless another code is named, on r²SCAN+rVV10 structures that the learned potential PET-MAD searched, at 0 K with static nuclei. One-shot HSE06 is HSE06's energy and levels on r²SCAN+rVV10's orbitals, without self-consistency. The crystals' ionisation energies in HSE06, one-shot or self-consistent, against 9 from photoemission on oxides and GaN: 7% off on average (our mark is 10%), and 3 are too large in size; the changes between them are 71% off (mark 50%), and 24 of 27 go the right way. This missed our marks. A search with twice the effort, from another seed, found a lower form, by over 0.02 J/m², in 3 of 34 films with an ending or moved ions that keep their phase. The largest gain was 0.09 J/m², or 8% of their mean surface energy. The records give the forms so found, but a film with no such start may have missed as much. With hydrogen on the faces, the levels depend on which of several nearly tied arrangements is lowest. In 33 of our first 94 watered films with several forms, those within 0.1 eV of each other differed by over 0.5 eV in the vacuum's step, and by up to 1.9 eV, or 30% of an ionisation energy. One-shot gaps are wider than self-consistent ones by 10% in TiO2, 32% in CeO2, and within 5% of them in our other compounds that had both."}, {"for": ["1 × (F⁻ added on the polarisation's positive face and O replaced by F on its negative one)", "1 × (O replaced by N on the polarisation's positive face and O replaced by F on its negative one)", "1 × (O²⁻ added on the polarisation's positive face and O²⁻ taken off on its negative one)", "2 × (F⁻ added on the polarisation's positive face and O replaced by F on its negative one)"], "about": "Single points, in VASP unless another code is named, on r²SCAN+rVV10 structures that the learned potential PET-MAD searched, at 0 K with static nuclei. One-shot HSE06 is HSE06's energy and levels on r²SCAN+rVV10's orbitals, without self-consistency. The crystals' ionisation energies in HSE06, one-shot or self-consistent, against 9 from photoemission on oxides and GaN: 7% off on average (our mark is 10%), and 3 are too large in size; the changes between them are 71% off (mark 50%), and 24 of 27 go the right way. This missed our marks. A search with twice the effort, from another seed, found a lower form, by over 0.02 J/m², in 3 of 34 films with an ending or moved ions that keep their phase. The largest gain was 0.09 J/m², or 8% of their mean surface energy. The records give the forms so found, but a film with no such start may have missed as much. One-shot gaps are wider than self-consistent ones by 10% in TiO2, 32% in CeO2, and within 5% of them in our other compounds that had both."}], "members": [{"member": "nothing", "note": "It has left its phase, as it was cut, and its middle fits the monoclinic (P2₁/c) crystal."}, {"member": "1 × (Cl⁻ added on the polarisation's positive face and H⁺ added on its negative one)", "r²SCAN+rVV10": 7.08, "one-shot HSE06": 7.84, "HSE06": 7.8}, {"member": "1 × (F⁻ added on the polarisation's positive face and H⁺ added on its negative one)", "r²SCAN+rVV10": 6.82, "one-shot HSE06": 7.57, "HSE06": 7.53}, {"member": "1 × (F⁻ added on the polarisation's positive face and O replaced by F on its negative one)", "r²SCAN+rVV10": 7.27, "one-shot HSE06": 8.03, "HSE06": 8.01}, {"member": "1 × (NH2⁻ added on the polarisation's positive face and H⁺ added on its negative one)", "r²SCAN+rVV10": 6.22, "one-shot HSE06": 6.98, "HSE06": 6.92}, {"member": "1 × (O replaced by N on the polarisation's positive face and H⁺ added on its negative one)", "r²SCAN+rVV10": 7.15, "one-shot HSE06": 7.91, "HSE06": 7.88}, {"member": "1 × (O replaced by N on the polarisation's positive face and O replaced by F on its negative one)", "r²SCAN+rVV10": 7.59, "one-shot HSE06": 8.35, "HSE06": 8.33}, {"member": "1 × (OH⁻ added on the polarisation's positive face and H⁺ added on its negative one)", "r²SCAN+rVV10": 6.88, "one-shot HSE06": 7.63, "HSE06": 7.59}, {"member": "1 × (O²⁻ added on the polarisation's positive face and O²⁻ taken off on its negative one)", "note": "It has left its phase, as it was cut, and its middle fits the monoclinic (P2₁/c) crystal."}, {"member": "2 × (F⁻ added on the polarisation's positive face and O replaced by F on its negative one)", "note": "It has left its phase, as it was cut, and its middle fits the monoclinic (P2₁/c) crystal."}, {"member": "2 × (OH⁻ added on the polarisation's positive face and H⁺ added on its negative one)", "note": "It has left its phase, as it was cut, and its middle fits the monoclinic (P2₁/c) crystal."}], "agreement": {"margin": 0.05, "all methods": {"on_each_member's_sign": {"agree": 7, "disagree": 0}, "on_each_pair's_order": {"agree": 21, "disagree": 0}}, "one-shot HSE06 against r²SCAN+rVV10": {"on_each_member's_sign": {"agree": 7, "disagree": 0}, "on_each_pair's_order": {"agree": 21, "disagree": 0}, "mean_difference": 0.757, "mean_absolute_difference_as_percent_of_the_mean_size": 10.8, "mean_absolute_difference_in_changes_between_members_as_percent_of_their_mean_size": 0.9}, "HSE06 against r²SCAN+rVV10": {"on_each_member's_sign": {"agree": 7, "disagree": 0}, "on_each_pair's_order": {"agree": 21, "disagree": 0}, "mean_difference": 0.721, "mean_absolute_difference_as_percent_of_the_mean_size": 10.3, "mean_absolute_difference_in_changes_between_members_as_percent_of_their_mean_size": 3.8}}}, {"quantity": "the mean surface stress, in N/m", "methods_and_checks": [{"for": ["nothing"], "about": "Single points, in VASP unless another code is named, on r²SCAN+rVV10 structures that the learned potential PET-MAD searched, at 0 K with static nuclei. One-shot HSE06 is HSE06's energy and levels on r²SCAN+rVV10's orbitals, without self-consistency. It hasn't been checked against measurements. A search with twice the effort, from another seed, found a lower form, by over 0.02 J/m², in 0 of 40 bare films that keep their phase. The largest gain was 0.00 J/m², or 0% of their mean surface energy. The records give the forms so found, but a film with no such start may have missed as much."}, {"for": ["1 × (Cl⁻ added on the polarisation's positive face and H⁺ added on its negative one)", "1 × (F⁻ added on the polarisation's positive face and H⁺ added on its negative one)", "1 × (F⁻ added on the polarisation's positive face and O replaced by F on its negative one)", "1 × (NH2⁻ added on the polarisation's positive face and H⁺ added on its negative one)", "1 × (O replaced by N on the polarisation's positive face and H⁺ added on its negative one)", "1 × (O replaced by N on the polarisation's positive face and O replaced by F on its negative one)", "1 × (OH⁻ added on the polarisation's positive face and H⁺ added on its negative one)", "1 × (O²⁻ added on the polarisation's positive face and O²⁻ taken off on its negative one)", "2 × (F⁻ added on the polarisation's positive face and O replaced by F on its negative one)", "2 × (OH⁻ added on the polarisation's positive face and H⁺ added on its negative one)"], "about": "Single points, in VASP unless another code is named, on r²SCAN+rVV10 structures that the learned potential PET-MAD searched, at 0 K with static nuclei. One-shot HSE06 is HSE06's energy and levels on r²SCAN+rVV10's orbitals, without self-consistency. It hasn't been checked against measurements. A search with twice the effort, from another seed, found a lower form, by over 0.02 J/m², in 3 of 34 films with an ending or moved ions that keep their phase. The largest gain was 0.09 J/m², or 8% of their mean surface energy. The records give the forms so found, but a film with no such start may have missed as much."}], "members": [{"member": "nothing", "note": "It has left its phase, as it was cut, and its middle fits the monoclinic (P2₁/c) crystal."}, {"member": "1 × (Cl⁻ added on the polarisation's positive face and H⁺ added on its negative one)", "r²SCAN+rVV10": -0.39}, {"member": "1 × (F⁻ added on the polarisation's positive face and H⁺ added on its negative one)", "r²SCAN+rVV10": 0.4}, {"member": "1 × (F⁻ added on the polarisation's positive face and O replaced by F on its negative one)", "r²SCAN+rVV10": 0.67}, {"member": "1 × (NH2⁻ added on the polarisation's positive face and H⁺ added on its negative one)", "r²SCAN+rVV10": 0.38}, {"member": "1 × (O replaced by N on the polarisation's positive face and H⁺ added on its negative one)", "r²SCAN+rVV10": -1.11}, {"member": "1 × (O replaced by N on the polarisation's positive face and O replaced by F on its negative one)", "r²SCAN+rVV10": -0.89}, {"member": "1 × (OH⁻ added on the polarisation's positive face and H⁺ added on its negative one)", "r²SCAN+rVV10": 0.81}, {"member": "1 × (O²⁻ added on the polarisation's positive face and O²⁻ taken off on its negative one)", "note": "It has left its phase, as it was cut, and its middle fits the monoclinic (P2₁/c) crystal."}, {"member": "2 × (F⁻ added on the polarisation's positive face and O replaced by F on its negative one)", "note": "It has left its phase, as it was cut, and its middle fits the monoclinic (P2₁/c) crystal."}, {"member": "2 × (OH⁻ added on the polarisation's positive face and H⁺ added on its negative one)", "note": "It has left its phase, as it was cut, and its middle fits the monoclinic (P2₁/c) crystal."}]}, {"quantity": "the vacuum's level beside the polarisation's negative face, over that beside its positive one, in eV", "methods_and_checks": [{"for": ["nothing"], "about": "Single points, in VASP unless another code is named, on r²SCAN+rVV10 structures that the learned potential PET-MAD searched, at 0 K with static nuclei. One-shot HSE06 is HSE06's energy and levels on r²SCAN+rVV10's orbitals, without self-consistency. It hasn't been checked against measurements. A search with twice the effort, from another seed, found a lower form, by over 0.02 J/m², in 0 of 40 bare films that keep their phase. The largest gain was 0.00 J/m², or 0% of their mean surface energy. The records give the forms so found, but a film with no such start may have missed as much."}, {"for": ["1 × (Cl⁻ added on the polarisation's positive face and H⁺ added on its negative one)", "1 × (F⁻ added on the polarisation's positive face and H⁺ added on its negative one)", "1 × (NH2⁻ added on the polarisation's positive face and H⁺ added on its negative one)", "1 × (O replaced by N on the polarisation's positive face and H⁺ added on its negative one)", "1 × (OH⁻ added on the polarisation's positive face and H⁺ added on its negative one)", "2 × (OH⁻ added on the polarisation's positive face and H⁺ added on its negative one)"], "about": "Single points, in VASP unless another code is named, on r²SCAN+rVV10 structures that the learned potential PET-MAD searched, at 0 K with static nuclei. One-shot HSE06 is HSE06's energy and levels on r²SCAN+rVV10's orbitals, without self-consistency. It hasn't been checked against measurements. A search with twice the effort, from another seed, found a lower form, by over 0.02 J/m², in 3 of 34 films with an ending or moved ions that keep their phase. The largest gain was 0.09 J/m², or 8% of their mean surface energy. The records give the forms so found, but a film with no such start may have missed as much. With hydrogen on the faces, the levels depend on which of several nearly tied arrangements is lowest. In 33 of our first 94 watered films with several forms, those within 0.1 eV of each other differed by over 0.5 eV in the vacuum's step, and by up to 1.9 eV, or 30% of an ionisation energy."}, {"for": ["1 × (F⁻ added on the polarisation's positive face and O replaced by F on its negative one)", "1 × (O replaced by N on the polarisation's positive face and O replaced by F on its negative one)", "1 × (O²⁻ added on the polarisation's positive face and O²⁻ taken off on its negative one)", "2 × (F⁻ added on the polarisation's positive face and O replaced by F on its negative one)"], "about": "Single points, in VASP unless another code is named, on r²SCAN+rVV10 structures that the learned potential PET-MAD searched, at 0 K with static nuclei. One-shot HSE06 is HSE06's energy and levels on r²SCAN+rVV10's orbitals, without self-consistency. It hasn't been checked against measurements. A search with twice the effort, from another seed, found a lower form, by over 0.02 J/m², in 3 of 34 films with an ending or moved ions that keep their phase. The largest gain was 0.09 J/m², or 8% of their mean surface energy. The records give the forms so found, but a film with no such start may have missed as much."}], "members": [{"member": "nothing", "note": "It has left its phase, as it was cut, and its middle fits the monoclinic (P2₁/c) crystal.", "r²SCAN+rVV10": 0.0, "r²SCAN": 0.0, "PBEsol": 0.0, "LDA": 0.0}, {"member": "1 × (Cl⁻ added on the polarisation's positive face and H⁺ added on its negative one)", "r²SCAN+rVV10": -0.38, "r²SCAN": -0.4, "PBEsol": -0.39, "LDA": -0.35}, {"member": "1 × (F⁻ added on the polarisation's positive face and H⁺ added on its negative one)", "r²SCAN+rVV10": 0.11, "r²SCAN": 0.1, "PBEsol": 0.06, "LDA": 0.05}, {"member": "1 × (F⁻ added on the polarisation's positive face and O replaced by F on its negative one)", "r²SCAN+rVV10": 0.99, "r²SCAN": 0.99, "PBEsol": 0.93, "LDA": 0.94}, {"member": "1 × (NH2⁻ added on the polarisation's positive face and H⁺ added on its negative one)", "r²SCAN+rVV10": 1.31, "r²SCAN": 1.3, "PBEsol": 1.27, "LDA": 1.31}, {"member": "1 × (O replaced by N on the polarisation's positive face and H⁺ added on its negative one)", "r²SCAN+rVV10": -0.54, "r²SCAN": -0.55, "PBEsol": -0.53, "LDA": -0.54}, {"member": "1 × (O replaced by N on the polarisation's positive face and O replaced by F on its negative one)", "r²SCAN+rVV10": 0.35, "r²SCAN": 0.36, "PBEsol": 0.35, "LDA": 0.36}, {"member": "1 × (OH⁻ added on the polarisation's positive face and H⁺ added on its negative one)", "r²SCAN+rVV10": -0.09, "r²SCAN": -0.09, "PBEsol": -0.11, "LDA": -0.11}, {"member": "1 × (O²⁻ added on the polarisation's positive face and O²⁻ taken off on its negative one)", "note": "It has left its phase, as it was cut, and its middle fits the monoclinic (P2₁/c) crystal.", "r²SCAN+rVV10": 0.0, "r²SCAN": 0.0, "PBEsol": 0.0, "LDA": 0.0}, {"member": "2 × (F⁻ added on the polarisation's positive face and O replaced by F on its negative one)", "note": "It has left its phase, as it was cut, and its middle fits the monoclinic (P2₁/c) crystal.", "r²SCAN+rVV10": 0.0, "r²SCAN": 0.0, "PBEsol": 0.0, "LDA": 0.0}, {"member": "2 × (OH⁻ added on the polarisation's positive face and H⁺ added on its negative one)", "note": "It has left its phase, as it was cut, and its middle fits the monoclinic (P2₁/c) crystal.", "r²SCAN+rVV10": 0.0, "r²SCAN": 0.0, "PBEsol": 0.0, "LDA": 0.0}], "agreement": {"margin": 0.05, "all methods": {"on_each_member's_sign": {"agree": 6, "disagree": 0, "too_close_to_tell": 5}, "on_each_pair's_order": {"agree": 45, "disagree": 0, "too_close_to_tell": 10}}, "r²SCAN against r²SCAN+rVV10": {"on_each_member's_sign": {"agree": 7, "disagree": 0, "too_close_to_tell": 4}, "on_each_pair's_order": {"agree": 49, "disagree": 0, "too_close_to_tell": 6}, "mean_difference": -0.00364, "mean_absolute_difference_as_percent_of_the_mean_size": 1.6, "mean_absolute_difference_in_changes_between_members_as_percent_of_their_mean_size": 1.5}, "PBEsol against r²SCAN+rVV10": {"on_each_member's_sign": {"agree": 7, "disagree": 0, "too_close_to_tell": 4}, "on_each_pair's_order": {"agree": 49, "disagree": 0, "too_close_to_tell": 6}, "mean_difference": -0.0155, "mean_absolute_difference_as_percent_of_the_mean_size": 5.0, "mean_absolute_difference_in_changes_between_members_as_percent_of_their_mean_size": 4.4}, "LDA against r²SCAN+rVV10": {"on_each_member's_sign": {"agree": 6, "disagree": 0, "too_close_to_tell": 5}, "on_each_pair's_order": {"agree": 45, "disagree": 0, "too_close_to_tell": 10}, "mean_difference": -0.00818, "mean_absolute_difference_as_percent_of_the_mean_size": 4.5, "mean_absolute_difference_in_changes_between_members_as_percent_of_their_mean_size": 4.6}}}, {"quantity": "the polar shift in the film's middle, as a percentage of the crystal's", "methods_and_checks": [{"for": ["nothing"], "about": "Single points, in VASP unless another code is named, on r²SCAN+rVV10 structures that the learned potential PET-MAD searched, at 0 K with static nuclei. One-shot HSE06 is HSE06's energy and levels on r²SCAN+rVV10's orbitals, without self-consistency. It hasn't been checked against measurements. A search with twice the effort, from another seed, found a lower form, by over 0.02 J/m², in 0 of 40 bare films that keep their phase. The largest gain was 0.00 J/m², or 0% of their mean surface energy. The records give the forms so found, but a film with no such start may have missed as much."}, {"for": ["1 × (Cl⁻ added on the polarisation's positive face and H⁺ added on its negative one)", "1 × (F⁻ added on the polarisation's positive face and H⁺ added on its negative one)", "1 × (NH2⁻ added on the polarisation's positive face and H⁺ added on its negative one)", "1 × (O replaced by N on the polarisation's positive face and H⁺ added on its negative one)", "1 × (OH⁻ added on the polarisation's positive face and H⁺ added on its negative one)", "2 × (OH⁻ added on the polarisation's positive face and H⁺ added on its negative one)"], "about": "Single points, in VASP unless another code is named, on r²SCAN+rVV10 structures that the learned potential PET-MAD searched, at 0 K with static nuclei. One-shot HSE06 is HSE06's energy and levels on r²SCAN+rVV10's orbitals, without self-consistency. It hasn't been checked against measurements. A search with twice the effort, from another seed, found a lower form, by over 0.02 J/m², in 3 of 34 films with an ending or moved ions that keep their phase. The largest gain was 0.09 J/m², or 8% of their mean surface energy. The records give the forms so found, but a film with no such start may have missed as much. With hydrogen on the faces, the levels depend on which of several nearly tied arrangements is lowest. In 33 of our first 94 watered films with several forms, those within 0.1 eV of each other differed by over 0.5 eV in the vacuum's step, and by up to 1.9 eV, or 30% of an ionisation energy."}, {"for": ["1 × (F⁻ added on the polarisation's positive face and O replaced by F on its negative one)", "1 × (O replaced by N on the polarisation's positive face and O replaced by F on its negative one)", "1 × (O²⁻ added on the polarisation's positive face and O²⁻ taken off on its negative one)", "2 × (F⁻ added on the polarisation's positive face and O replaced by F on its negative one)"], "about": "Single points, in VASP unless another code is named, on r²SCAN+rVV10 structures that the learned potential PET-MAD searched, at 0 K with static nuclei. One-shot HSE06 is HSE06's energy and levels on r²SCAN+rVV10's orbitals, without self-consistency. It hasn't been checked against measurements. A search with twice the effort, from another seed, found a lower form, by over 0.02 J/m², in 3 of 34 films with an ending or moved ions that keep their phase. The largest gain was 0.09 J/m², or 8% of their mean surface energy. The records give the forms so found, but a film with no such start may have missed as much."}], "members": [{"member": "nothing", "note": "It has left its phase, as it was cut, and its middle fits the monoclinic (P2₁/c) crystal."}, {"member": "1 × (Cl⁻ added on the polarisation's positive face and H⁺ added on its negative one)", "r²SCAN+rVV10": 111.0}, {"member": "1 × (F⁻ added on the polarisation's positive face and H⁺ added on its negative one)", "r²SCAN+rVV10": 111.0}, {"member": "1 × (F⁻ added on the polarisation's positive face and O replaced by F on its negative one)", "r²SCAN+rVV10": 111.0}, {"member": "1 × (NH2⁻ added on the polarisation's positive face and H⁺ added on its negative one)", "r²SCAN+rVV10": 111.0}, {"member": "1 × (O replaced by N on the polarisation's positive face and H⁺ added on its negative one)", "r²SCAN+rVV10": 110.0}, {"member": "1 × (O replaced by N on the polarisation's positive face and O replaced by F on its negative one)", "r²SCAN+rVV10": 110.0}, {"member": "1 × (OH⁻ added on the polarisation's positive face and H⁺ added on its negative one)", "r²SCAN+rVV10": 110.0}, {"member": "1 × (O²⁻ added on the polarisation's positive face and O²⁻ taken off on its negative one)", "note": "It has left its phase, as it was cut, and its middle fits the monoclinic (P2₁/c) crystal."}, {"member": "2 × (F⁻ added on the polarisation's positive face and O replaced by F on its negative one)", "note": "It has left its phase, as it was cut, and its middle fits the monoclinic (P2₁/c) crystal."}, {"member": "2 × (OH⁻ added on the polarisation's positive face and H⁺ added on its negative one)", "note": "It has left its phase, as it was cut, and its middle fits the monoclinic (P2₁/c) crystal."}]}, {"quantity": "the film's energy over the compound's usual crystal, against free HF and H2O at 0 K, in meV per cation", "methods_and_checks": ["Single points, in VASP unless another code is named, on r²SCAN+rVV10 structures that the learned potential PET-MAD searched, at 0 K with static nuclei. One-shot HSE06 is HSE06's energy and levels on r²SCAN+rVV10's orbitals, without self-consistency. It hasn't been checked against measurements. A search with twice the effort, from another seed, found a lower form, by over 0.02 J/m², in 3 of 34 films with an ending or moved ions that keep their phase. The largest gain was 0.09 J/m², or 8% of their mean surface energy. The records give the forms so found, but a film with no such start may have missed as much."], "members": [{"member": "1 × (F⁻ added on the polarisation's positive face and O replaced by F on its negative one)", "r²SCAN+rVV10": 419.4, "r²SCAN": 376.1, "PBEsol": 362.8, "LDA": 388.6, "one-shot HSE06": 365.9, "HSE06": 365.5}, {"member": "2 × (F⁻ added on the polarisation's positive face and O replaced by F on its negative one)", "note": "It has left its phase, as it was cut, and its middle fits the monoclinic (P2₁/c) crystal.", "r²SCAN+rVV10": 50.6, "r²SCAN": 0.2, "PBEsol": 18.7, "LDA": 26.6, "one-shot HSE06": 1.8, "HSE06": 1.4}], "agreement": {"margin": 3.0, "all methods": {"on_each_member's_sign": {"agree": 1, "disagree": 0, "too_close_to_tell": 1}, "on_each_pair's_order": {"agree": 1, "disagree": 0}}, "r²SCAN against r²SCAN+rVV10": {"on_each_member's_sign": {"agree": 1, "disagree": 0, "too_close_to_tell": 1}, "on_each_pair's_order": {"agree": 1, "disagree": 0}, "mean_difference": -46.8, "mean_absolute_difference_as_percent_of_the_mean_size": 19.9, "mean_absolute_difference_in_changes_between_members_as_percent_of_their_mean_size": 1.9}, "PBEsol against r²SCAN+rVV10": {"on_each_member's_sign": {"agree": 2, "disagree": 0}, "on_each_pair's_order": {"agree": 1, "disagree": 0}, "mean_difference": -44.2, "mean_absolute_difference_as_percent_of_the_mean_size": 18.8, "mean_absolute_difference_in_changes_between_members_as_percent_of_their_mean_size": 6.7}, "LDA against r²SCAN+rVV10": {"on_each_member's_sign": {"agree": 2, "disagree": 0}, "on_each_pair's_order": {"agree": 1, "disagree": 0}, "mean_difference": -27.4, "mean_absolute_difference_as_percent_of_the_mean_size": 11.7, "mean_absolute_difference_in_changes_between_members_as_percent_of_their_mean_size": 1.8}, "one-shot HSE06 against r²SCAN+rVV10": {"on_each_member's_sign": {"agree": 1, "disagree": 0, "too_close_to_tell": 1}, "on_each_pair's_order": {"agree": 1, "disagree": 0}, "mean_difference": -51.2, "mean_absolute_difference_as_percent_of_the_mean_size": 21.8, "mean_absolute_difference_in_changes_between_members_as_percent_of_their_mean_size": 1.3}, "HSE06 against r²SCAN+rVV10": {"on_each_member's_sign": {"agree": 1, "disagree": 0, "too_close_to_tell": 1}, "on_each_pair's_order": {"agree": 1, "disagree": 0}, "mean_difference": -51.5, "mean_absolute_difference_as_percent_of_the_mean_size": 21.9, "mean_absolute_difference_in_changes_between_members_as_percent_of_their_mean_size": 1.3}}}, {"quantity": "the film's energy over the compound's usual crystal, against free H2O at 0 K, in meV per cation", "methods_and_checks": ["Single points, in VASP unless another code is named, on r²SCAN+rVV10 structures that the learned potential PET-MAD searched, at 0 K with static nuclei. One-shot HSE06 is HSE06's energy and levels on r²SCAN+rVV10's orbitals, without self-consistency. It hasn't been checked against measurements. A search with twice the effort, from another seed, found a lower form, by over 0.02 J/m², in 3 of 34 films with an ending or moved ions that keep their phase. The largest gain was 0.09 J/m², or 8% of their mean surface energy. The records give the forms so found, but a film with no such start may have missed as much."], "members": [{"member": "1 × (OH⁻ added on the polarisation's positive face and H⁺ added on its negative one)", "r²SCAN+rVV10": 471.3, "r²SCAN": 433.5, "PBEsol": 404.6, "LDA": 421.1, "one-shot HSE06": 421.2, "HSE06": 420.5}, {"member": "2 × (OH⁻ added on the polarisation's positive face and H⁺ added on its negative one)", "note": "It has left its phase, as it was cut, and its middle fits the monoclinic (P2₁/c) crystal.", "r²SCAN+rVV10": 178.0, "r²SCAN": 141.0, "PBEsol": 129.4, "LDA": 118.2, "one-shot HSE06": 140.2, "HSE06": 139.3}], "agreement": {"margin": 3.0, "all methods": {"on_each_member's_sign": {"agree": 2, "disagree": 0}, "on_each_pair's_order": {"agree": 1, "disagree": 0}}, "r²SCAN against r²SCAN+rVV10": {"on_each_member's_sign": {"agree": 2, "disagree": 0}, "on_each_pair's_order": {"agree": 1, "disagree": 0}, "mean_difference": -37.4, "mean_absolute_difference_as_percent_of_the_mean_size": 11.5, "mean_absolute_difference_in_changes_between_members_as_percent_of_their_mean_size": 0.3}, "PBEsol against r²SCAN+rVV10": {"on_each_member's_sign": {"agree": 2, "disagree": 0}, "on_each_pair's_order": {"agree": 1, "disagree": 0}, "mean_difference": -57.6, "mean_absolute_difference_as_percent_of_the_mean_size": 17.8, "mean_absolute_difference_in_changes_between_members_as_percent_of_their_mean_size": 6.2}, "LDA against r²SCAN+rVV10": {"on_each_member's_sign": {"agree": 2, "disagree": 0}, "on_each_pair's_order": {"agree": 1, "disagree": 0}, "mean_difference": -55.0, "mean_absolute_difference_as_percent_of_the_mean_size": 16.9, "mean_absolute_difference_in_changes_between_members_as_percent_of_their_mean_size": 3.3}, "one-shot HSE06 against r²SCAN+rVV10": {"on_each_member's_sign": {"agree": 2, "disagree": 0}, "on_each_pair's_order": {"agree": 1, "disagree": 0}, "mean_difference": -44.0, "mean_absolute_difference_as_percent_of_the_mean_size": 13.5, "mean_absolute_difference_in_changes_between_members_as_percent_of_their_mean_size": 4.2}, "HSE06 against r²SCAN+rVV10": {"on_each_member's_sign": {"agree": 2, "disagree": 0}, "on_each_pair's_order": {"agree": 1, "disagree": 0}, "mean_difference": -44.8, "mean_absolute_difference_as_percent_of_the_mean_size": 13.8, "mean_absolute_difference_in_changes_between_members_as_percent_of_their_mean_size": 4.1}}}]}